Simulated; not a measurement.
{"formula": "Np2Co2In", "space_group": "P4/mbm", "property": "magnetic ground state among collinear orders", "method": {"name": "r²SCAN", "program": "dft", "known_error": "On compounds of Ce, Yb and the actinides in our tests, it told rightly whether a magnet has a net moment or is an antiferromagnet in 29 of 41, and gave moments to 30 of 43 that have no magnetic order."}, "notes": ["The moments are spins alone, and a site's is that within a sphere whose radius is about 0.4 of its atom's shortest bond.", "The values with spin–orbit coupling rest on a further run, with no atom moved and the spins started along c. All the others leave it out.", "The polarisation is averaged over about 0.1 eV.", "Moments that are too large can reverse the polarisation's sign, as they do in iron.", "r²SCAN puts the magnetic metals Cr, Fe and Co too low in energy beside many of their compounds, so one that has been made can seem unstable, most of all where that element is among its competing phases.", "A partly filled 5f shell has several states in r²SCAN, and a calculation can end in one that is up to 0.1 eV per atom above the lowest, with another gap and another ranking of the magnetic orders. In our tests, r²SCAN's volumes for metals with moments on uranium, plutonium or americium ran from 6% too small to 15% too large.", "The moments on neptunium are the spins alone, without the orbital moment, which opposes the spin and is usually as large or larger. The real moments on neptunium, and their order, may be quite different, and in many such metals they vanish.", "In our tests r²SCAN made most magnetic metals' net moments too large, a few by over half. A weak moment can be several times too large, and even a large one may not be real.", "DFT can miss strong correlation in the 5f bands of neptunium, so the real states at the Fermi level may be quite different."], "caution": "Some of these results are doubtful; see the notes after them.", "structure": {"cell": {"a": 7.557, "c": 3.391}, "sites": [["Np", "4g", 0.1678, 0.6678, 0], ["Co", "4h", 0.3694, 0.8694, 0.5], ["In", "2b", 0, 0, 0.5]], "relaxed_in": "r²SCAN", "starting_structure": "a calculated one from the Open Quantum Materials Database"}, "values": {"magnetic_order": "ferrimagnetic", "kind_of_order_is_decided_in_this_method": true, "net_moment_μB_per_formula_unit": 6.06, "magnetisation_T": 0.73, "site_moments_μB": {"Np": 3.44, "Co": -1.25}, "spin_polarisation_at_fermi_level_percent": 56, "with_spin_orbit": {"sizes_of_spin_moments_μB": {"Np": 3.21, "Co": 1.22}, "net_spin_moment_μB_per_formula_unit": 5.6}, "without_it_on_the_same_k_points": {"sizes_of_spin_moments_μB": {"Np": 3.43, "Co": 1.26}, "net_spin_moment_μB_per_formula_unit": 6.02}, "list_of_orders": [{"order": "the ground state's order (spins opposed in all of the Co–Np pairs at 2.74 Å, none of the Co–Co pairs at 2.79 Å, all of the Co–Np pairs at 2.84 Å and all at 5.62 Å)", "energy_meV_per_magnetic_atom": -3.1}, {"order": "spins opposed in 3/4 of the Co–Np pairs at 2.74 Å, none of the Co–Co pairs at 2.79 Å, 3/4 of the Co–Np pairs at 2.84 Å and 3/4 at 5.62 Å", "energy_meV_per_magnetic_atom": 60}, {"order": "spins opposed in none of the Co–Np pairs at 2.74 Å, none of the Co–Co pairs at 2.79 Å, all of the Co–Np pairs at 2.84 Å and none at 5.62 Å", "energy_meV_per_magnetic_atom": 69}]}, "ground_state": {"method": "r²SCAN", "program": "dft", "energy_above_hull_meV_per_atom": 50}, "notes_on_the_results": {"notes": ["By their coarse meshes of k-points, the list's energies can be several meV off.", "Spins are opposed in all of the Co–Np pairs at 2.74 Å and in none of the Co–Co pairs at 2.79 Å.", "This is the lowest state found from 46 collinear starts. The list's distances and energies, per Np or Co atom, are from rougher runs with fewer k-points, on the structure relaxed from parallel spins. With the two compared states relaxed and with the full k-points, the lowest of them no longer lies lower. Some spins of a parallel start turned over by themselves, so there is no relaxed parallel state to compare with. The list leaves out further states, from +69 up."]}}